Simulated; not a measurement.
{"step": "RuCp2* → Ru(cyclo[CCHCHCHCH])(Cp)* + H*", "abbreviations": {"Cp": "cyclopentadienyl, C5H5"}, "face": "RuAl(100)", "about": "Part of a network of reactions for the thermal atomic layer deposition of RuAl on itself. The slab was cut from the crystal at rev-vdW-DF2's lattice (a = 2.993 Å), and is 8.8 Å thick, with its lowest 57% of atoms held and Al outermost. In rev-vdW-DF2 it had the lowest surface energy of 8 endings of 5 low-index faces that aren't polar, each in its smallest cell, at chemical potentials midway between those of the film's equilibria with its two neighbouring solids. In rev-vdW-DF2's tests of this slab with Cl, CO and an adatom, a finer k-mesh than the energies' moved an energy of adsorption by up to 0.02 eV (0.9%), a wider cell (where the site was the same) by 0.02 eV (0.9%), and more held layers by 0.02 eV (1.2%), where the percentages are of those energies' mean size.", "method": "Plane-wave PAW DFT in our DFT code. rev-vdW-DF2 made the structures and vibrations, from starts that learned potentials proposed, and r²SCAN+rVV10, optB88-vdW and RPBE are single points on those structures. optB88-vdW is close kin to rev-vdW-DF2, so their agreement shows little, and RPBE has no dispersion, so it binds large fragments too weakly. A star marks what is adsorbed. Each fragment is alone in its cell on a clean face, where a film that grows is crowded and rough. Energies are electronic, with no zero-point energy unless they say so. The slab is Al72Ru54, with its lowest 72 atoms held, in a cell of 1.61 nm² by 30 Å, with a dipole correction. Its k-mesh is 2×2 shifted for structures and 3×3 for energies, which are extrapolated from a Gaussian smearing of 0.2 eV. Each energy had a search for lower electronic states. rev-vdW-DF2's also tested for a magnet, and the other methods have spin only where it found one. Wavenumbers are with the slab held still, so by the reduced mass the stretch of a bond to one of its atoms is too low, by up to about half where that atom is much the lighter. Reactants and products are each at their lowest found, and apart, from runs that aren't among those timed here. For a metal complex that any cycle doses, a whole silane, H2, O2, O3 and N2O, that is only among the forms in which it lands from the gas. Free molecules and solids were relaxed in rev-vdW-DF2 too, in cells and meshes of their own, and each method has one cutoff for them and the slab. Atoms count as bonded within 1.22 times the sum of their covalent radii plus 0.1 Å, and hollows of different stacking aren't told apart.", "search": "The learned potential PET-MAD began 18 scans and 40 guesses with the bonds half made, and refined the lowest, which it also tried at 24 other places. Another learned potential climbed from 32 copies of the lowest tops. DFT tried 5 of the lowest paths, and a lower one may exist. Moves between sites and conformers are taken to be faster than the step. One calculator jumped between all these structures, which is the likely cause of any warning on its trajectory's energy.", "known_errors": ["Against 15 barriers of small molecules on Ru, Rh, Ir and NiAl, derived from measurements (three are those of functionals that match molecular beams, one of them RPBE), the mean absolute error was 0.41 eV (46% of the mean size) in rev-vdW-DF2, 0.50 (55%) in r²SCAN+rVV10, 0.35 (39%) in optB88-vdW and 0.16 (18%) in RPBE. On average rev-vdW-DF2 put the 7 from the gas 0.56 eV (77%) too low, the 5 splittings on the surface 0.29 eV (31%) too low and the 3 recombinations 0.28 eV (22%) too high. In rev-vdW-DF2, 29 differences between them of over 0.2 eV (0.87 on average) were 58% off, and 86% had the right sign. So rev-vdW-DF2 missed our pass mark (0.2 eV and 25%, with differences under 50% off and 85% right in sign). RPBE met it. Trends between faces are barely tested. No measured case had a halogen, a precursor or a large ligand, or was on Mo or a silicide.", "In all 26 whole reactions that were checked against tabulated enthalpies (of metal halides, carbonyls and RuO₄), all four methods put the way from the gaseous precursor to the film too far uphill, by a mean 1.6 to 1.9 eV a molecule (47% to 57% of the mean size). Their spread doesn't show this error, and how it's shared among the steps is unknown.", "A random 162 steps were searched again on PET-MAD alone, about three times as hard and from another seed. In rev-vdW-DF2 its top was over 0.1 eV lower (about 14% of a typical barrier) in 24, and that much higher in 11. Only 10 of the lower ones were converged saddles that lead to the products, and those were at most 0.5 eV lower.", "As a test of the program alone, VASP made r²SCAN+rVV10 single points on the same structures for 1099 steps of smaller fragments without spin. Its barriers differed from our DFT code's by a mean 0.004 eV (0.6% of their mean size), and by at most 0.03."], "outcome": "The top is a saddle that was converged on DFT's forces, with a negative curvature along its mode. DFT relaxations from its two sides gave the structures before and after it. Those could stop at 0.05 eV/Å, so either may be a shelf and no true minimum.", "top_above_the_reactants_eV": {"rev-vdW-DF2": 0.97, "r²SCAN+rVV10": 1.03, "optB88-vdW": 0.99, "RPBE": 1.3, "range": "0.33 eV, 31% of their mean size (0.06 eV without RPBE)"}, "top_above_the_free_molecule_eV": {"rev-vdW-DF2": 0.43, "r²SCAN+rVV10": 0.44, "optB88-vdW": 0.36, "RPBE": 1.46, "range": "1.10 eV, 164% of their mean size (0.08 eV without RPBE)", "signs": "agree"}, "reaction_energy_eV": {"rev-vdW-DF2": -1.51, "r²SCAN+rVV10": -1.16, "optB88-vdW": -1.61, "RPBE": -0.8, "range": "0.81 eV, 64% of their mean size (0.45 eV without RPBE)", "signs": "agree"}, "rates": {"about": "By transition-state theory, at kT/h over the highest in free energy of the top and the two sides, with no tunnelling, diffusion or count of equivalent paths. Where two fragments meet, a constant is per site, and is to be multiplied by both coverages. The adsorbate's atoms vibrate harmonically on a rigid slab, with imaginary modes and those under 50 cm⁻¹ raised to that, which understates the entropy of what is loosely bound.", "°C": [200, 300, 400], "forward": {"rev-vdW-DF2_zero_point_change_to_the_top_eV": -0.16, "rev-vdW-DF2_prefactor_over_the_top_at_300_°C_per_s": "1.0e+12", "log10_rate_constant_per_s": {"rev-vdW-DF2": [3.4, 4.9, 6.0], "r²SCAN+rVV10": [2.7, 4.4, 5.6], "optB88-vdW": [3.2, 4.8, 5.9], "RPBE": [-0.1, 2.0, 3.6], "range": [3.5, 2.9, 2.4], "range_without_RPBE": [0.7, 0.5, 0.4]}}, "backward": {"rev-vdW-DF2_zero_point_change_to_the_top_eV": 0.04, "rev-vdW-DF2_prefactor_over_the_top_at_300_°C_per_s": "6.1e+12", "log10_rate_constant_per_s": {"rev-vdW-DF2": [-14.1, -9.4, -6.1], "r²SCAN+rVV10": [-11.0, -6.9, -4.0], "optB88-vdW": [-15.3, -10.4, -7.0], "RPBE": [-10.0, -6.0, -3.2], "range": [5.3, 4.4, 3.8], "range_without_RPBE": [4.3, 3.5, 3.0]}}, "from_the_gas": {"about": "Of an ideal gas that is trapped at every collision, and then either leaves or takes this step, on 15 sites a nm².", "collisions_per_site_and_s_at_10_Pa": [5300.0, 4800.0, 4500.0], "log10_chance_per_collision": {"rev-vdW-DF2": [-7.4, -6.7, -6.1], "r²SCAN+rVV10": [-7.5, -6.8, -6.2], "optB88-vdW": [-6.7, -6.1, -5.6], "RPBE": [-18.4, -15.8, -13.8], "range": [11.7, 9.7, 8.2], "range_without_RPBE": [0.8, 0.7, 0.6]}}}, "in_rev-vdW-DF2": {"apart": {"RuCp2*": "no bond to the slab", "Ru(cyclo[CCHCHCHCH])(Cp)*": "Ru to 4 Al and 1 Ru; C to 1 Al", "H*": "H to 1 Al"}, "along_the_path": {"before": {"eV_against_the_top_on_the_structures_mesh": -0.88, "parting_C18–H19_Å": 1.09, "bonded": "no bond to the slab"}, "top": {"eV_against_the_top_on_the_structures_mesh": 0.0, "parting_C18–H19_Å": 1.74, "bonded": "C to 1 Al"}, "after": {"eV_against_the_top_on_the_structures_mesh": -0.01, "parting_C18–H19_Å": 2.02, "bonded": "C to 1 Al"}}, "at_the_top": {"bonds_to_the_slab_Å": {"C18–Al(s)": [2.06]}, "own_bonds_Å": {"Ru1–C2": 2.23, "Ru1–C4": 2.24, "C2–C4": 1.42, "Ru1–C6": 2.23, "C4–C6": 1.43, "Ru1–C8": 2.22, "C6–C8": 1.43, "Ru1–C10": 2.21, "C2–C10": 1.44, "C8–C10": 1.43, "Ru1–C12": 2.19, "Ru1–C14": 2.19, "C12–C14": 1.44, "Ru1–C16": 2.19, "C14–C16": 1.43, "Ru1–C18": 2.26, "C16–C18": 1.46, "Ru1–H19": 1.67, "Ru1–C20": 2.19, "C12–C20": 1.43, "C18–C20": 1.46}, "bader_charge_e": -0.29, "bader_charges_e": {"Ru1": 0.66, "C2": -0.1, "C4": -0.09, "C6": -0.11, "C8": -0.1, "C10": -0.1, "C12": -0.11, "C14": -0.11, "C16": -0.12, "C18": -0.53, "C20": -0.12}, "work_function_eV": {"clean": 3.39, "with_it": 2.27}, "largest_move_of_a_slab_atom_Å": 0.2, "wavenumbers_cm-1": "303i 22 34 41 48 69 125 147 192 224 321 353 364 379 397 488 531 563 573 581 605 801 802 811 817 821 829 831 838 847 878 885 892 906 984 994 1003 1006 1037 1044 1046 1099 1104 1141 1244 1264 1329 1339 1346 1370 1375 1397 1412 1458 3080 3104 3107 3113 3125 3132 3136 3148 3154", "structure_Å": "Ru1 0.00 0.00 3.83; C2 2.06 0.78 3.48; H3 2.35 1.31 2.57; C4 1.54 1.40 4.66; H5 1.37 2.46 4.81; C6 1.29 0.36 5.61; H7 0.87 0.50 6.61; C8 1.64 -0.90 5.02; H9 1.56 -1.87 5.49; C10 2.11 -0.64 3.70; H11 2.47 -1.38 2.98; C12 -2.03 0.48 4.48; H13 -2.25 1.11 5.34; C14 -1.86 -0.94 4.48; H15 -1.92 -1.59 5.35; C16 -1.59 -1.35 3.14; H17 -1.40 -2.37 2.81; C18 -1.61 -0.20 2.25; H19 0.12 0.01 2.16; C20 -1.86 0.94 3.13; H21 -1.91 1.97 2.80; Al(s) -1.56 -0.20 0.20"}}, "notes": ["RuCp2* is taken as it lands from the gas, with no full bond from its Ru to the slab. A form with one may be much lower, and may be the one in which it lands on another face.", "Whatever has over nine atoms other than H is in a wider cell than the rest. Each energy is taken against its own cell's clean slab.", "In RPBE the reactant lies above the free molecule at this structure, so that method's rates here mean little."], "run_times": ["a search for a fragment's poses with the learned potential PET-MAD (147 atoms): 1,067 s on 16 vCPUs (AMD EPYC).", "a search for a step's saddles with the learned potential PET-MAD (147 atoms): 2,346 s on 16 vCPUs (AMD EPYC).", "rev-vdW-DF2 search for a saddle and its ends in our DFT code, with the learned potential PET-MAD choosing the steps, 2 runs (147 atoms): 2,506 to 4,403 s each on 16 vCPUs (AMD EPYC).", "rev-vdW-DF2 relaxation of a slab in our DFT code (126 atoms): 84 s on 16 vCPUs (AMD EPYC).", "rev-vdW-DF2 single point on a slab in our DFT code, with a search for lower electronic states, 3 runs (126 to 147 atoms): 59 to 556 s each on 16 vCPUs (AMD EPYC).", "r²SCAN+rVV10 single point on a slab in our DFT code, with a search for lower electronic states, 2 runs (126 to 147 atoms): 273 to 409 s each on 16 vCPUs (AMD EPYC).", "optB88-vdW single point on a slab in our DFT code, with a search for lower electronic states, 2 runs (126 to 147 atoms): 100 to 136 s each on 16 vCPUs (AMD EPYC).", "RPBE single point on a slab in our DFT code, with a search for lower electronic states, 2 runs (126 to 147 atoms): 68 to 145 s each on 16 vCPUs (AMD EPYC).", "searches for saddles and their ends with a learned potential, and not DFT (147 atoms): 39 s on one shared H100.", "rev-vdW-DF2 force constants of an adsorbate by finite differences in our DFT code, 4 runs (147 atoms): 1,336 to 2,179 s each on 16 vCPUs (AMD EPYC)."]}